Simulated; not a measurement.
{"series": "Loss of H from SiHₙ(NMe2)₄₋ₙ as a radical, in the gas", "what_changes": "the number of H ligands, n", "about": "These values are gathered from the members' own records, and the series may have further members that aren't given here. A pair of members is compared in the methods that have both. The methods disagree on it if two put it in opposite orders, each by more than any stated margin, and it's otherwise too close to tell if one is within that margin. Signs are counted likewise. A percentage is null where the mean size is within the margin. Agreement between methods doesn't show that they're right.", "quantities": [{"quantity": "the reaction's enthalpy at 298 K, in kJ/mol", "methods_and_checks": ["Single points, in Gaussian bases, on PBE0-D3(BJ) structures, with shared vibrational and spin–orbit terms. CCSD(T) is in a triple-zeta basis, with MP2's correction to quadruple zeta. A member may never have been made. The check that follows covers only the members that are marked as within it. On 36 measured main-group bond enthalpies (nearly all to H, halogens or alkyls, and none of them to Ga or In), ωB97M-V is off by a mean of 10 kJ/mol (3.1%), and passes the marks that were set beforehand."], "members": [{"member": "SiH(NMe2)3", "note": "It's within the check.", "ωB97M-V": 401.0, "PBE0-D3(BJ)": 374.2, "r²SCAN-D4": 371.7, "ωB97M(2)": 397.8, "CCSD(T)": 396.4}, {"member": "SiH2(NMe2)2", "note": "It's within the check.", "ωB97M-V": 390.1, "PBE0-D3(BJ)": 364.9, "r²SCAN-D4": 364.0, "ωB97M(2)": 388.3, "CCSD(T)": 386.8}, {"member": "SiH3(NMe2)", "note": "It's within the check.", "ωB97M-V": 374.4, "PBE0-D3(BJ)": 351.0, "r²SCAN-D4": 351.1, "ωB97M(2)": 374.4, "CCSD(T)": 373.1}, {"member": "SiH4", "note": "It's within the check.", "ωB97M-V": 386.8, "PBE0-D3(BJ)": 365.3, "r²SCAN-D4": 366.0, "ωB97M(2)": 386.2, "CCSD(T)": 383.6}], "agreement": {"margin": 4.0, "all methods": {"on_each_member's_sign": {"agree": 4, "disagree": 0}, "on_each_pair's_order": {"agree": 5, "disagree": 0, "too_close_to_tell": 1}}, "PBE0-D3(BJ) against ωB97M-V": {"on_each_member's_sign": {"agree": 4, "disagree": 0}, "on_each_pair's_order": {"agree": 5, "disagree": 0, "too_close_to_tell": 1}, "mean_difference": -24.2, "mean_absolute_difference_as_percent_of_the_mean_size": 6.2, "mean_absolute_difference_in_changes_between_members_as_percent_of_their_mean_size": 21.3}, "r²SCAN-D4 against ωB97M-V": {"on_each_member's_sign": {"agree": 4, "disagree": 0}, "on_each_pair's_order": {"agree": 5, "disagree": 0, "too_close_to_tell": 1}, "mean_difference": -24.9, "mean_absolute_difference_as_percent_of_the_mean_size": 6.4, "mean_absolute_difference_in_changes_between_members_as_percent_of_their_mean_size": 34.1}, "ωB97M(2) against ωB97M-V": {"on_each_member's_sign": {"agree": 4, "disagree": 0}, "on_each_pair's_order": {"agree": 5, "disagree": 0, "too_close_to_tell": 1}, "mean_difference": -1.4, "mean_absolute_difference_as_percent_of_the_mean_size": 0.4, "mean_absolute_difference_in_changes_between_members_as_percent_of_their_mean_size": 13.0}, "CCSD(T) against ωB97M-V": {"on_each_member's_sign": {"agree": 4, "disagree": 0}, "on_each_pair's_order": {"agree": 5, "disagree": 0, "too_close_to_tell": 1}, "mean_difference": -3.1, "mean_absolute_difference_as_percent_of_the_mean_size": 0.8, "mean_absolute_difference_in_changes_between_members_as_percent_of_their_mean_size": 12.0}}}, {"quantity": "the length of the bond that breaks, in Å", "methods_and_checks": ["Relaxed in PBE0-D3(BJ), in the DFT code. On 33 measured gas-phase bond lengths, PBE0-D3(BJ) is off by a mean of 0.009 Å (0.5%), and passes the marks that were set beforehand."], "members": [{"member": "SiH(NMe2)3", "PBE0-D3(BJ)": 1.49}, {"member": "SiH2(NMe2)2", "PBE0-D3(BJ)": 1.493}, {"member": "SiH3(NMe2)", "PBE0-D3(BJ)": 1.497}, {"member": "SiH4", "PBE0-D3(BJ)": 1.484}]}]}